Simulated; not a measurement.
{"formula": "Y(SeO4)F", "space_group": "C2/m", "property": "lattice thermal conductivity", "of": {"temperature_K": 300}, "method": {"name": "the phonons' Boltzmann equation with three-phonon, four-phonon and isotope scattering, and wave-like tunnelling between branches, on forces from r²SCAN", "program": "The DFT code, and phono3py 4.13, with our own scripts for the force constants, the four-phonon rates and the isotopes' scattering", "known_error": "In our test of r²SCAN near 300 K on 44 crystals that are bonded in three dimensions, it lay typically 13% above single crystals' measured values and 50% above polycrystals', and one in ten was off by a factor of 2. Our first tests had four-phonon rates from the quartic constants alone. With this record's method, on r²SCAN's or r²SCAN+rVV10's forces from the DFT code, 68 crystals' conductivities near 300 K lay a median of 12% above their measured values, and missed them by a factor of 1.3 on average. Most of those have no molecular ion."}, "notes": ["The crystal is taken as perfectly ordered, and any mixing of its elements on one kind of site, as in a solid solution, would usually lower the conductivity, and greatly if their masses differ widely.", "The conductivity is a mean over directions, for the perfect lattice as it is at 0 K, whether or not that survives to this temperature.", "The force constants were fitted to the forces in 100 randomly displaced supercells, with Born charges found by perturbation theory with r²SCAN.", "The strongest bonds set the cubic forces' share, which says little of a loosely held atom.", "The carriers' medians are weighted by the heat that each mode carries, and that of the free path needn't be the product of the other two. These medians follow whichever modes still carry the heat, so more scattering can raise them.", "Branches are counted from the lowest at each wavevector.", "The phonons' mesh has 630 wavevectors, and a listed mode's share of the heat is that of all its equivalent wavevectors together. The modes nearest Γ also stand for the longer waves that the mesh misses, so their shares, and those of the lowest frequencies, depend on the mesh. The four-phonon rates are sampled at random, so the lifetime and share of a mode that is scattered mostly that way can be far off.", "Tunnelling between branches is in the conductivity, and is left out of the shares of the heat and of the medians.", "An element's sites are numbered in the order in which the structure lists them.", "Wavevectors q are in the reciprocal axes of the conventional cell.", "The remaining notes are on the crystal's structure and ground state.", "The gap in r²SCAN is typically 20 to 30% too narrow, by our tests."], "values": {"conductivity_W_per_m_K": 3.0, "conductivity_by_axis_W_per_m_K": {"a": 3.3, "b": 2.6, "c": 2.9}, "principal_conductivities_W_per_m_K": [2.6, 2.8, 3.5], "isotopically_pure_conductivity_W_per_m_K": 3.0, "conductivity_in_100_nm_grains_W_per_m_K": 2.5, "conductivity_by_axis_within_one_100_nm_grain_W_per_m_K": {"a": 2.8, "b": 2.2, "c": 2.4}, "frequency_below_which_heat_is_carried_in_100_nm_grains_cm-1": {"50%": 71, "90%": 296}, "percent_of_heat_by_the_lowest_three_branches_in_100_nm_grains": 56, "lattice_thermal_diffusivity_mm2_per_s": 1.4, "isochoric_heat_capacity_MJ_per_m3_K": 2.12, "heat_carriers": {"median_free_path_nm": 12, "median_speed_km_per_s": 2.7, "median_lifetime_ps": 3.6, "percent_of_heat_capacity_that_carries_half_the_heat": 1.8}, "frequency_below_which_heat_is_carried_cm-1": {"50%": 63, "90%": 211}, "percent_of_heat_by_frequency_cm-1": {"0 to 50": 39, "50 to 100": 35, "100 to 150": 13, "150 to 200": 3, "200 to 250": 2, "250 to 300": 0, "300 to 350": 1, "350 to 400": 1, "400 to 450": 1, "450 to 500": 0, "over 500": 5}, "percent_of_heat_by_branch": {"1": 25, "2": 25, "3": 13, "4": 8, "5": 4, "6": 3, "7 to 42": 23}, "modes_that_carry_the_most_heat": [{"branch": 2, "at": "q = (0, 1/7, 1/9)", "equivalent_wavevectors": 4, "frequency_cm-1": 34, "speed_km_per_s": 4.6, "lifetime_ps": 15, "percent_of_heat": 2.3}, {"branch": 2, "at": "q = (0, 0, 1/9)", "equivalent_wavevectors": 2, "frequency_cm-1": 18, "speed_km_per_s": 3.0, "lifetime_ps": 53, "percent_of_heat": 1.8}, {"branch": 3, "at": "q = (0, 0, 1/9)", "equivalent_wavevectors": 2, "frequency_cm-1": 35, "speed_km_per_s": 6.0, "lifetime_ps": 13, "percent_of_heat": 1.6}, {"branch": 1, "at": "q = (0, 1/7, 1/9)", "equivalent_wavevectors": 4, "frequency_cm-1": 21, "speed_km_per_s": 2.7, "lifetime_ps": 29, "percent_of_heat": 1.6}, {"branch": 3, "at": "q = (0, 1/7, 0)", "equivalent_wavevectors": 2, "frequency_cm-1": 44, "speed_km_per_s": 6.3, "lifetime_ps": 8.3, "percent_of_heat": 1.5}, {"branch": 2, "at": "q = (1/5, 0, 0)", "equivalent_wavevectors": 2, "frequency_cm-1": 25, "speed_km_per_s": 3.1, "lifetime_ps": 30, "percent_of_heat": 1.5}, {"branch": 3, "at": "q = (0, 1/7, 1/9)", "equivalent_wavevectors": 4, "frequency_cm-1": 47, "speed_km_per_s": 5.5, "lifetime_ps": 5.3, "percent_of_heat": 1.2}, {"branch": 1, "at": "q = (1/5, 1/7, 0)", "equivalent_wavevectors": 4, "frequency_cm-1": 27, "speed_km_per_s": 2.9, "lifetime_ps": 18, "percent_of_heat": 1.1}], "heat_capacity_weighted_anharmonic_linewidth_percent_of_frequency": 2.7, "cubic_forces_at_classical_thermal_displacements_percent_of_harmonic": 15, "four_phonon_percent_of_heat_carrying_phonons_scattering": 19, "tunnelling_percent_of_conductivity": 11}, "structure": {"cell": {"a": 9.065, "b": 7.114, "c": 6.657, "beta": 106.1}, "sites": [["Y", "4i", 0.2053, 0, 0.1199], ["Se", "4i", 0.35, 0, 0.7188], ["O", "4i", 0.2392, 0, 0.4824], ["O", "4i", 0.469, 0, 0.2686], ["O", "8j", 0.1922, 0.3228, 0.1438], ["F", "4i", 0.0226, 0, 0.8258]], "relaxed_in": "r²SCAN", "starting_structure": "a calculated one from the Alexandria database"}, "ground_state": {"method": "r²SCAN", "program": "dft", "energy_above_hull_meV_per_atom": 0, "magnetic_order": "none"}, "notes_on_the_results": {"notes": ["The isotopes' scattering is by Tamura's formula, with each atom's density of modes from our own sum over 23,809 wavevectors, in place of phono3py's widths.", "The four-phonon rates are our own sum of the golden rule. Beside the quartic constants, their amplitude has the cubic ones in second order, which cancel much of the quartic term where stiff bonds swing.", "Resonances, which the three-phonon rates already count, are subtracted from the four-phonon ones, and a rate that then falls below zero is set to zero.", "The direction of the lowest principal value lies along b.", "The value along b is rough, since in the relaxation-time approximation it changes by 22% between a coarser mesh of phonons and this one.", "The conductivity would be 24% higher without four-phonon scattering, and 1% lower in the relaxation-time approximation.", "Our own correction for the longest sound waves, which phono3py's mesh samples poorly, gives 9% of the conductivity.", "The grains' walls are taken to scatter every phonon. The conductivity in grains includes 0.32 W/(m K) of tunnelling, which was calculated again with the walls' scattering added to the modes' widths. The values by axis within one grain include tunnelling.", "Tunnelling isn't calculated again for the mean values without four-phonon scattering and with one isotope of each element, but is held at 0.32 W/(m K).", "By the fitted force constants, the lowest optical mode at Γ is 65 cm⁻¹, moving the atoms mostly along b, with 77% of its kinetic energy on F and 22% on O (15% on O3); and the lowest mode of the waves that double the cell, at q = (0, 0, 1/2), is 32 cm⁻¹, moving the atoms mostly along b, with 35% of its kinetic energy on Se, 31% on O (16% on O2 and 12% on O3) and 30% on Y. Under 40 cm⁻¹ the fit can be off by tens of cm⁻¹, and can hide a weak instability. A mode can be low because its atoms are heavy, so these shares needn't show which atom is held most loosely.", "A separate calculation of its harmonic spectrum, by frozen waves, found no imaginary mode at its own wavevectors."]}, "run_times": {"this_property": ["Drawing of randomly displaced supercells: 2 s on 4 vCPUs (AMD EPYC).", "r²SCAN single point, 74 runs: from 7 s (56 atoms, 6 k-points) to 18 s (70 atoms, 9 k-points) on 16 vCPUs, summing to 13 min.", "r²SCAN single point, 30 runs: from 11 s (42 atoms, 4 k-points) to 21 s (42 atoms, 2×2×2 k-mesh) on 4 vCPUs (AMD EPYC), summing to 8.7 min.", "r²SCAN DFPT permittivity and Born charges with their ground state (14 atoms, 48 k-points, further k-points of its own for the field's response): 19 s on 16 vCPUs (AMD EPYC).", "phono3py and our own script, phonon Boltzmann transport with three-phonon scattering and randomly sampled four-phonon processes, after a fit of force constants to given forces (14 atoms, 630 three-phonon q-points): 10 min on 16 vCPUs (AMD EPYC).", "Together these used 6.8 vCPU-hours."]}}